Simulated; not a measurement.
{"formula": "Cr2OCl2", "space_group": "Fddd", "property": "refractive index and optical absorption", "method": {"name": "r²SCAN+U by independent particles, moved to HSE06's gap, without excitons, local fields, phonons or spin–orbit coupling", "program": "dft", "known_error": "We have no test on magnets, and in our tests on 54 other crystals with direct gaps over 1.2 eV, it missed the refractive index measured below the gap by 3% on average."}, "notes": ["In a magnet one shift for all transitions is crude, and those within an ion's own shell, which colour many such crystals, are missing.", "The onsets share the error of HSE06's gap. In our tests on 44 magnetic insulators of 3d metals, HSE06 missed the measured gap, mostly an edge of absorption, by 0.7 eV on average, and was usually too wide.", "Coordinates of k are in the reciprocal axes of the conventional cell.", "The remaining notes are on the crystal's structure and ground state.", "In our tests on five chlorides and bromides, the gap in r²SCAN with a U was up to 1.5 eV too narrow.", "r²SCAN+U can choose the wrong magnetic order, or give one to a crystal that really has none."], "caution": "The crystal's structure or ground state is in some doubt; see the notes after the results.", "values": {"refractive_index_at_long_wavelengths": 1.91, "electronic_permittivity": 3.66, "refractive_index_at_589_nm": 1.96, "refractive_index_at_589_nm_by_polarisation": {"along a": 1.96, "along b": 1.95, "along c": 1.98}, "birefringence_at_long_wavelengths": 0.035, "birefringence_at_589_nm": 0.036, "abbe_number": 25, "onset_of_direct_absorption_at_1_per_μm_eV": 4.06, "onset_above_band_gap_eV": 0.2, "onset_of_direct_absorption_at_10_per_μm_eV": 4.15, "direct_absorption_at_589_nm_per_μm": 0, "efficiency_of_an_ideal_solar_cell_0.5_μm_thick_by_direct_absorption_percent": 0.0}, "structure": {"origin_choice": 2, "cell": {"a": 7.341, "b": 10.218, "c": 10.058}, "sites": [["Cr", "16c", 0, 0, 0], ["O", "8a", 0.125, 0.125, 0.125], ["Cl", "16g", 0.125, 0.125, 0.4294]], "relaxed_in": "r²SCAN+U (U = 1 eV on Cr)", "starting_structure": "a calculated one from the Open Quantum Materials Database"}, "ground_state": {"method": "r²SCAN+U", "program": "dft", "energy_above_hull_meV_per_atom": 51, "magnetic_order": "antiferromagnetic"}, "notes_on_the_results": {"notes": ["Every transition is moved up by 1.54 eV, which makes the least direct gap 4.06 eV, as in HSE06. The band gap in HSE06 is 3.86 eV, and without phonons nothing is absorbed between the two.", "The transition across r²SCAN+U's least direct gap, at a point near k = (0, 0.52, 0.12), is weak: its Kane energy 2|p|²/m is 0.07 eV, as a mean over polarisations (0.00 along a, 0.03 along b and 0.16 along c). No transition at that point up to 3.0 eV higher has a mean Kane energy of 1 eV. But absorption is strong just above that gap, so the transition across the least direct gap doesn't describe the edge.", "Up to 11 eV, the mean ε₂, smoothed by 0.1 eV, has peaks of 2.6 at 4.7 eV and 4.6 at 8.8 eV.", "The remaining notes are on the crystal's structure and ground state.", "The lowest calculated mixture of competing phases rests on the fitted energy of Cr, with which that metal's compounds are usually off by 0.1 eV for each of its atoms, and seldom by over 0.3. Alloys and other metal-rich compounds of Cr are left out in r²SCAN+U, and one of them might lower the mixture."]}, "run_times": {"this_property": ["HSE06 single point with band energies (10 atoms, 32 k-points, bands at 2 k-points, spin-polarised): 43 s on 16 vCPUs (Intel Xeon).", "r²SCAN+U single point with independent-particle optics (10 atoms, 6×6×6 k-mesh, 106 bands, k·p interpolation between the k-points, spin-polarised): 48 s on 16 vCPUs (Intel Xeon).", "r²SCAN+U single point with independent-particle optics (10 atoms, 6×6×6 k-mesh, 1 k-point for the optics, 39 empty bands, spin-polarised): 53 s on 16 vCPUs (Intel Xeon).", "Together these used 38 vCPU-minutes."]}}